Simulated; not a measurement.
{"formula": "Ru2Zn3Sn2", "space_group": "Pnma", "property": "Mössbauer parameters", "of": {"nucleus": "99Ru"}, "method": {"name": "r²SCAN", "program": "dft", "known_error": "In our tests its isomer shifts missed 11 measured ones by 0.06 mm/s on average, of a range of 1.9."}, "notes": ["The parameters are for atoms at rest. Velocities are for the γ ray of 89.4 keV. The coupling is eQVzz, for the excited level's tabulated quadrupole moment Q of +231 mb (Stone, IAEA, INDC(NDS)-0833, 2021). A site's number counts its element's sites in the structure's order.", "The isomer shift is against Ru metal, from the density at the nucleus by a straight line that is fitted to the measured shifts of 11 sites. Four of those are complex ions, which we calculated in salts of our own choice. We haven't compared this nucleus's calculated couplings with measured ones.", "Spin–orbit coupling is left out, which can move the gradients at and beside Sn. In our tests it moved some heavy elements' by next to nothing, and Bi's in Bi₂Se₃ by over half.", "Where the asymmetry is near 1, the signs and Vzz's axis say little."], "structure": {"cell": {"a": 8.217, "b": 4.14, "c": 13.746}, "sites": [["Ru", "4c", 0.0416, 0.25, 0.1446], ["Ru", "4c", 0.1497, 0.25, 0.3693], ["Zn", "4c", 0.1576, 0.25, 0.8681], ["Zn", "4c", 0.4118, 0.25, 0.7576], ["Zn", "4c", 0.4634, 0.25, 0.9604], ["Sn", "4c", 0.3451, 0.25, 0.1963], ["Sn", "4c", 0.3539, 0.25, 0.5226]], "relaxed_in": "r²SCAN", "starting_structure": "a measured one from the Crystallography Open Database"}, "values": {"sites": {"Ru1": {"isomer_shift_mm_per_s": -0.6, "quadrupole_coupling_mm_per_s": 0.48, "Vzz_1e21_V_per_m2": 6.14, "asymmetry": 0.87, "Vzz_axis": "along b"}, "Ru2": {"isomer_shift_mm_per_s": -0.61, "quadrupole_coupling_mm_per_s": -0.26, "Vzz_1e21_V_per_m2": -3.33, "asymmetry": 0.47, "Vzz_axis": "along its bonds to Sn and Zn"}}, "mean_isomer_shift_mm_per_s": -0.61}, "ground_state": {"method": "r²SCAN", "program": "dft", "energy_above_hull_meV_per_atom": 0, "magnetic_order": "none"}, "notes_on_the_results": {"notes": ["At Ru2, a coarser mesh of k-points changes the quadrupole coupling by 0.02 mm/s.", "By Löwdin's projections, Ru1's d orbitals hold 7.81 electrons, and dxy + dx²−y² − (dxz + dyz)/2 − dz² is −0.03, with z along the axis of Vzz; Ru2's d orbitals hold 7.92 electrons, and dxy + dx²−y² − (dxz + dyz)/2 − dz² is −0.04, with z along the axis of Vzz. These counts move charge from anions to cations, so they compare only between sites with like neighbours, and to about 0.03 electron. A positive imbalance makes Vzz more positive, but uneven p orbitals, which aren't counted, often outweigh it."]}, "run_times": {"this_property": ["r²SCAN single point with electric field gradients, 2 runs (28 atoms): 33 s (210 k-points) and 33 s (150 k-points) on 16 vCPUs (AMD EPYC).", "r²SCAN single point (28 atoms, 180 k-points): 53 s on 16 vCPUs (AMD EPYC).", "Together these used 32 vCPU-minutes."]}}